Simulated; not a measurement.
{"fragment": "CH3OH", "formula": "CH4O", "covered_by": "C6H6*, 2 in the cell, or 1.2 a nm²", "abbreviations": {"C6H6": "benzene, C6H6"}, "face": "Mo(321)", "about": "Part of a network of reactions for the thermal atomic layer deposition of Mo on itself. The slab was cut from the crystal at rev-vdW-DF2's lattice (a = 3.149 Å), and is 8.2 Å thick, with its lowest 45% of atoms held. It has narrow (110) terraces, between close-packed steps. In rev-vdW-DF2's tests of this slab with Cl, CO and an adatom, a finer k-mesh than the energies' moved an energy of adsorption by up to 0.02 eV (0.9%), a wider cell (where the site was the same) by 0.010 eV (0.5%), and more held layers by 0.007 eV (0.4%), where the percentages are of those energies' mean size.", "method": "Plane-wave PAW DFT in our DFT code. rev-vdW-DF2 made the structures and vibrations, from starts that learned potentials proposed, and r²SCAN+rVV10, optB88-vdW and RPBE are single points on those structures. optB88-vdW is close kin to rev-vdW-DF2, so their agreement shows little. RPBE has no dispersion, so it binds large fragments too weakly, to the slab and to each other. A star marks what is adsorbed. Energies are electronic, with no zero-point energy unless they say so. PET-MAD ran with D3 dispersion. The slab is Mo99, with its lowest 45 atoms held, in a cell of 1.67 nm² by 25 Å, with a dipole correction. Its k-mesh is 2×2 shifted for structures and 2×2 shifted for energies, which are extrapolated from a Gaussian smearing of 0.2 eV. Each energy had a search for lower electronic states. rev-vdW-DF2's also tested for a magnet, and the other methods have spin only where it found one. In a bond or a structure the slab's atoms are marked (s) and the layer's (l), and z is from the slab's highest atom under the layer alone. Atoms count as bonded within 1.22 times the sum of their covalent radii plus 0.1 Å, and hollows of different stacking aren't told apart. Wavenumbers are with the slab held still, so by the reduced mass the stretch of a bond to one of its atoms is too low, by up to about half where that atom is much the lighter. The layer is held still too, so the stretch of a heavy atom's bond to one of its light atoms can be several times too low. The layer's copies are spectators, and whatever the equation names is added to them. Every structure has that same count, which stay whole on the slab but are arranged anew, and its energy is taken against the layer alone, as its own search arranged it, which needn't be the lowest way. What is added can squeeze the spectators into the rest of a small cell, which can cost more than on a wide face at this coverage. Only a metal atom that is added, bare or in a complex, may bond to spectators, and not if one of its ligands is their like. Any other bond to one counts as another species, and so as another step. Whether such a layer would form, or last at a process's temperature, isn't tested here.", "the_layer_alone_in_rev-vdW-DF2": {"copies_by_their_bonds": {"C to 1 Mo (×2); C to 2 Mo (×4)": 2}}, "known_errors": ["Against 9 binding energies of H, O and small molecules on Ru, Rh and Ir, derived from measurements, the mean absolute error was 0.33 eV (29% of the mean size) in rev-vdW-DF2, 0.49 (43%) in r²SCAN+rVV10, 0.33 (29%) in optB88-vdW and 0.29 (25%) in RPBE. In rev-vdW-DF2, all of them were too strong. RPBE's error is mostly that of NH₃ and two alkanes, which it binds too weakly or not at all. In rev-vdW-DF2, 7 differences between them of over 0.2 eV (0.61 on average) were 25% off, and 100% had the right sign. So rev-vdW-DF2 missed our pass mark (0.2 eV and 25%, with differences under 50% off and 85% right in sign). Trends between faces are barely tested. No measured case had a halogen, a precursor or a large ligand, or was on Mo or a compound.", "That check is of clean faces. Among spectators only two values were checked, water's binding among O on Ru and CO's barrier to burning among O on Rh (with 0.44 of a layer, against the measured 0.5), and the mean absolute error was 0.18 eV (20% of the mean size) in rev-vdW-DF2, 0.33 (37%) in r²SCAN+rVV10, 0.18 (21%) in optB88-vdW and 0.27 (30%) in RPBE. These are too few for a pass.", "A lower arrangement may exist. A fragment that is no step's reactant has seldom had such a start.", "Of 161 random states and tops on covered faces, a search twice as long from another seed found one lower by over 0.1 eV for 29 (18%), by 1.12 eV at most, and only a higher one for 25. It found one for 1 of the 2 that had none.", "In 14 random cases with no spin in the narrower cells, VASP's r²SCAN+rVV10 gave the saddles' heights over their two ends within 0.008 eV of this program's on average (1.0% of their mean size), and 0.04 eV at worst."], "search": "The learned potential PET-MAD relaxed 65 starts, and then 32 changes to the lowest. Another learned potential relaxed the lowest again. DFT relaxed 4 of the proposed structures.", "reaction": "CH3OH(g) → CH3OH*", "its_energy_eV": {"covered": {"rev-vdW-DF2": -0.98, "r²SCAN+rVV10": -1.08, "optB88-vdW": -1.02, "RPBE": -0.38, "range": "0.70 eV, 81% of their mean size (0.10 eV without RPBE)", "signs": "agree"}, "clean": {"rev-vdW-DF2": -1.04, "r²SCAN+rVV10": -1.2, "optB88-vdW": -1.05, "RPBE": -0.45}}, "rise_from_the_clean_face_eV": {"rev-vdW-DF2": 0.05, "r²SCAN+rVV10": 0.11, "optB88-vdW": 0.02, "RPBE": 0.07, "range": "0.09 eV, of values near zero (0.09 eV without RPBE)", "signs": "too near zero to tell"}, "in_rev-vdW-DF2": {"bonded": "O to 1 Mo", "bonded_on_the_clean_face": "O to 2 Mo", "bonds_to_the_slab_Å": {"O5–Mo(s)": [2.27]}, "own_bonds_Å": {"C1–H2": 1.1, "C1–H3": 1.1, "C1–H4": 1.1, "C1–O5": 1.45, "O5–H6": 1.0}, "bader_charge_e": -0.08, "bader_charges_e": {"C1": 0.43, "H2": 0.03, "H3": 0.02, "H4": 0.02, "O5": -1.13, "H6": 0.54}, "work_function_eV": {"the_layer_alone": 3.82, "with_it": 3.58}, "wavenumbers_cm-1": "61 71 125 160 168 264 570 946 1056 1128 1296 1405 1431 1443 2925 3002 3042 3166", "to_the_nearest_spectators_Å": ["H3–H(l) 2.73", "O5–H(l) 3.49"], "structure_Å": "C1 0.00 0.00 2.76; H2 0.40 0.88 2.24; H3 0.81 -0.54 3.27; H4 -0.77 0.30 3.49; O5 -0.57 -0.93 1.80; H6 -1.27 -0.46 1.27; Mo(s) 0.55 -1.73 0.00; H(l) 3.32 0.09 2.42; H(l) -2.10 -4.05 2.19"}, "notes": ["Some of the clean face's values are from a cell of another width."], "run_times": ["a search for a fragment's layers with the learned potential PET-MAD (207 atoms): 6,317 s on 16 vCPUs (AMD EPYC).", "anneals by molecular dynamics, and relaxations with a learned potential, and not DFT (123 atoms): 147 s on one shared H100.", "relaxations with a learned potential, and not DFT, 2 runs (123 to 129 atoms): 2 s each on one shared H100.", "rev-vdW-DF2 relaxation of a slab in our DFT code, 8 runs (123 to 129 atoms): 201 to 859 s each on 16 vCPUs (AMD EPYC, Intel Xeon).", "rev-vdW-DF2 single point on a slab in our DFT code, with a search for lower electronic states, 5 runs (123 to 129 atoms): 87 to 1,680 s each on 16 vCPUs (AMD EPYC, Intel Xeon).", "a search for a fragment's poses with the learned potential PET-MAD (105 atoms): 168 s on 16 vCPUs (Intel Xeon).", "a search for a fragment's poses among spectators with the learned potential PET-MAD (129 atoms): 468 s on 16 vCPUs (AMD EPYC).", "r²SCAN+rVV10 single point on a slab in our DFT code, with a search for lower electronic states, 2 runs (123 to 129 atoms): 250 to 324 s each on 16 vCPUs (AMD EPYC, Intel Xeon).", "optB88-vdW single point on a slab in our DFT code, with a search for lower electronic states, 2 runs (123 to 129 atoms): 67 to 144 s each on 16 vCPUs (AMD EPYC, Intel Xeon).", "RPBE single point on a slab in our DFT code, with a search for lower electronic states, 2 runs (123 to 129 atoms): 43 to 59 s each on 16 vCPUs (AMD EPYC).", "rev-vdW-DF2 force constants of an adsorbate by finite differences in our DFT code (129 atoms): 1,166 s on 16 vCPUs (AMD EPYC)."]}